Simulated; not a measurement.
{"formula": "Rb3Ti3Te11", "space_group": "P2_1/c", "property": "a calculation that gave no result", "of": {"calculation": "magnetocrystalline anisotropy", "settings": {"functional": "r2SCAN", "self-consistent": false}}, "method": {"name": "magnetocrystalline anisotropy, for the crystal as relaxed in r²SCAN+rVV10", "program": "dft"}, "notes": ["The remaining notes are on the crystal's structure and ground state.", "Without a U, the gap in r²SCAN+rVV10 of a compound with moments on an open d shell can be several times too narrow.", "r²SCAN+rVV10 can choose the wrong magnetic order, or give one to a crystal that really has none."], "caution": "The crystal's structure or ground state is in some doubt; see the notes after the results.", "structure": {"cell": {"a": 10.624, "b": 15.106, "c": 17.771, "beta": 123.65}, "sites": [["Rb", "4e", 0.0726, 0.0266, 0.1463], ["Rb", "4e", 0.2104, 0.6214, 0.9428], ["Rb", "4e", 0.4262, 0.1109, 0.8759], ["Ti", "4e", 0.1499, 0.7002, 0.1824], ["Ti", "4e", 0.1616, 0.216, 0.9785], ["Ti", "4e", 0.4541, 0.1879, 0.175], ["Te", "4e", 0.0563, 0.2089, 0.8038], ["Te", "4e", 0.0841, 0.1055, 0.4736], ["Te", "4e", 0.0926, 0.5328, 0.2246], ["Te", "4e", 0.1381, 0.693, 0.5508], ["Te", "4e", 0.1891, 0.2157, 0.6327], ["Te", "4e", 0.2856, 0.0598, 0.0435], ["Te", "4e", 0.3286, 0.6644, 0.3719], ["Te", "4e", 0.3568, 0.6593, 0.7361], ["Te", "4e", 0.3548, 0.5657, 0.1907], ["Te", "4e", 0.4134, 0.1491, 0.3142], ["Te", "4e", 0.4397, 0.2007, 0.5409]], "relaxed_in": "r²SCAN+rVV10", "starting_structure": "a measured one from the Crystallography Open Database"}, "ground_state": {"method": "r²SCAN+rVV10", "program": "dft", "energy_above_hull_meV_per_atom": 0, "magnetic_order": "antiferromagnetic", "kind_of_order_is_decided_in_this_method": false}, "notes_on_the_results": {"notes": ["The anisotropy is not settled, since second variation couldn't be solved, and self-consistent runs alone aren't made for an order of so low a symmetry. The finest k-mesh has 8 points, with a smearing of 0.05 eV.", "The remaining notes are on the crystal's structure and ground state.", "The magnetic order is undecided, since the lowest states are too close to rank with confidence.", "The ground state's band edges weren't searched for again with spin–orbit coupling, so its gap with that may be too wide."]}, "run_times": {"this_calculation": ["r²SCAN single point with force-theorem magnetic anisotropy, stopped by an error (68 atoms, 8 k-points, spin-polarised): 80 min on 32 vCPUs (Intel Xeon).", "r²SCAN single point (68 atoms, 8 k-points, spin-polarised): 22 min on 16 vCPUs (Intel Xeon).", "pymatgen, Ewald sums of magnetic dipoles: 1 s on 4 vCPUs (AMD EPYC).", "Together these used 48 vCPU-hours."]}}